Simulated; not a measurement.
{"formula": "Mg3Si4O10(OH)2", "space_group": "P-1", "property": "infrared spectrum", "method": {"name": "r²SCAN+rVV10, from the harmonic vibrations at Γ and the Born charges, with the response to a field in r²SCAN", "program": "dft", "known_error": "In our tests of r²SCAN on 200 measured infrared and Raman lines of 41 crystals, half of the frequencies were within 1.6% and nine in ten within 7%, soft ones worst, but no intensity was compared with a measurement."}, "notes": ["By symmetry, the optical modes are 30Ag, seen in Raman spectra alone; and 30Au, seen in infrared spectra alone.", "Only a few kinds of bond are examined in naming a mode's motion, so it may also stretch others.", "The lines are at their harmonic, transverse frequencies. Stability away from Γ wasn't calculated. Intensities are areas, averaged over directions and for a mole of the formula as it's written. A relative one has the largest as 100, and is null where symmetry forbids the line. Only the main shares of the kinetic energy are given.", "Harmonic stretches of bonds to H lie several per cent above the real ones.", "The remaining notes are on the crystal's structure and ground state.", "The gap in r²SCAN+rVV10 is typically 20 to 30% too narrow, by our tests."], "caution": "Some of these results are doubtful; see the notes after them.", "structure": {"cell": {"a": 5.274, "b": 5.273, "c": 9.343, "alpha": 84.03, "beta": 79.78, "gamma": 60.15}, "sites": [["Mg", "1a", 0, 0, 0], ["Mg", "2i", 0.3334, 0.3334, 0.9998], ["H", "2i", 0.0649, 0.3403, 0.7808], ["Si", "2i", 0.2464, 0.9888, 0.2952], ["Si", "2i", 0.4206, 0.6781, 0.7048], ["O", "2i", 0.0335, 0.3379, 0.8854], ["O", "2i", 0.1044, 0.8795, 0.6466], ["O", "2i", 0.2987, 0.9958, 0.1188], ["O", "2i", 0.3689, 0.6717, 0.8812], ["O", "2i", 0.3633, 0.1849, 0.3555], ["O", "2i", 0.4282, 0.6532, 0.3535]], "relaxed_in": "r²SCAN+rVV10", "starting_structure": "a measured one from the Crystallography Open Database"}, "values": {"infrared_active_lines": 30, "strongest_line_cm-1": 1026, "its_intensity_km_per_mol": 2603, "total_intensity_km_per_mol": 13409, "highest_polar_longitudinal_frequency_cm-1": 3823, "lines": [{"frequency_cm-1": 109, "symmetry": "Ag", "relative_intensity": null, "raman_active": true, "kinetic_energy": "O 54%, Si 46%"}, {"frequency_cm-1": 120, "symmetry": "Au", "relative_intensity": 0, "raman_active": false, "kinetic_energy": "O 100%"}, {"frequency_cm-1": 121, "symmetry": "Ag", "relative_intensity": null, "raman_active": true, "kinetic_energy": "O 55%, Si 45%"}, {"frequency_cm-1": 131, "symmetry": "Ag", "relative_intensity": null, "raman_active": true, "kinetic_energy": "O 97%"}, {"frequency_cm-1": 170, "symmetry": "Au", "relative_intensity": 0, "raman_active": false, "kinetic_energy": "O 48%, Mg 34%, Si 16%"}, {"frequency_cm-1": 178, "symmetry": "Au", "relative_intensity": 0, "raman_active": false, "kinetic_energy": "O 50%, Mg 33%, Si 16%"}, {"frequency_cm-1": 201, "symmetry": "Ag", "relative_intensity": null, "raman_active": true, "kinetic_energy": "O 60%, Si 39%"}, {"frequency_cm-1": 230, "symmetry": "Ag", "relative_intensity": null, "raman_active": true, "kinetic_energy": "Mg 51%, O 41%"}, {"frequency_cm-1": 233, "symmetry": "Au", "relative_intensity": 0, "raman_active": false, "kinetic_energy": "Mg 48%, O 45%"}, {"frequency_cm-1": 263, "symmetry": "Au", "relative_intensity": 1, "raman_active": false, "kinetic_energy": "O 65%, Mg 24%"}, {"frequency_cm-1": 293, "symmetry": "Ag", "relative_intensity": null, "raman_active": true, "kinetic_energy": "O 86%"}, {"frequency_cm-1": 294, "symmetry": "Au", "relative_intensity": 0, "raman_active": false, "kinetic_energy": "O 86%"}, {"frequency_cm-1": 308, "symmetry": "Ag", "relative_intensity": null, "raman_active": true, "kinetic_energy": "O 74%, Mg 17%"}, {"frequency_cm-1": 320, "symmetry": "Au", "relative_intensity": 0, "raman_active": false, "kinetic_energy": "O 55%, Mg 36%"}, {"frequency_cm-1": 336, "symmetry": "Ag", "relative_intensity": null, "raman_active": true, "kinetic_energy": "O 89%"}, {"frequency_cm-1": 340, "symmetry": "Ag", "relative_intensity": null, "raman_active": true, "kinetic_energy": "O 53%, Mg 29%, Si 18%"}, {"frequency_cm-1": 346, "symmetry": "Au", "relative_intensity": 0, "raman_active": false, "kinetic_energy": "Mg 47%, Si 34%, O 19%"}, {"frequency_cm-1": 350, "symmetry": "Ag", "relative_intensity": null, "raman_active": true, "kinetic_energy": "O 57%, Mg 25%, Si 18%"}, {"frequency_cm-1": 367, "symmetry": "Ag", "relative_intensity": null, "raman_active": true, "kinetic_energy": "O 54%, Mg 41%"}, {"frequency_cm-1": 378, "symmetry": "Au", "relative_intensity": 3, "raman_active": false, "kinetic_energy": "O 66%, Mg 23%"}, {"frequency_cm-1": 378, "symmetry": "Ag", "relative_intensity": null, "raman_active": true, "kinetic_energy": "O 81%"}, {"frequency_cm-1": 380, "symmetry": "Au", "relative_intensity": 2, "raman_active": false, "kinetic_energy": "O 73%"}, {"frequency_cm-1": 388, "symmetry": "Ag", "relative_intensity": null, "raman_active": true, "kinetic_energy": "O 74%"}, {"frequency_cm-1": 392, "symmetry": "Au", "relative_intensity": 5, "raman_active": false, "kinetic_energy": "Mg 57%, O 37%"}, {"frequency_cm-1": 400, "symmetry": "Au", "relative_intensity": 11, "raman_active": false, "kinetic_energy": "O 55%, Mg 32%"}, {"frequency_cm-1": 425, "symmetry": "Au", "relative_intensity": 20, "raman_active": false, "kinetic_energy": "Mg 53%, O 45%"}, {"frequency_cm-1": 434, "symmetry": "Ag", "relative_intensity": null, "raman_active": true, "kinetic_energy": "O 51%, Mg 23%, Si 21%"}, {"frequency_cm-1": 436, "symmetry": "Ag", "relative_intensity": null, "raman_active": true, "kinetic_energy": "O 52%, Mg 28%, Si 16%"}, {"frequency_cm-1": 447, "symmetry": "Au", "relative_intensity": 38, "raman_active": false, "kinetic_energy": "Mg 42%, O 38%, Si 19%"}, {"frequency_cm-1": 451, "symmetry": "Au", "relative_intensity": 67, "raman_active": false, "kinetic_energy": "O 67%, Mg 15%"}, {"frequency_cm-1": 457, "symmetry": "Ag", "relative_intensity": null, "raman_active": true, "kinetic_energy": "O 50%, Mg 32%"}, {"frequency_cm-1": 466, "symmetry": "Au", "relative_intensity": 32, "raman_active": false, "kinetic_energy": "O 66%, Mg 16%"}, {"frequency_cm-1": 474, "symmetry": "Ag", "relative_intensity": null, "raman_active": true, "kinetic_energy": "O 72%, Mg 20%"}, {"frequency_cm-1": 488, "symmetry": "Au", "relative_intensity": 16, "raman_active": false, "kinetic_energy": "O 65%, Mg 32%"}, {"frequency_cm-1": 510, "symmetry": "Ag", "relative_intensity": null, "raman_active": true, "kinetic_energy": "O 94%"}, {"frequency_cm-1": 517, "symmetry": "Au", "relative_intensity": 0, "raman_active": false, "kinetic_energy": "O 97%"}, {"frequency_cm-1": 519, "symmetry": "Au", "relative_intensity": 8, "raman_active": false, "kinetic_energy": "O 83%"}, {"frequency_cm-1": 521, "symmetry": "Ag", "relative_intensity": null, "raman_active": true, "kinetic_energy": "O 96%"}, {"frequency_cm-1": 668, "symmetry": "Au", "relative_intensity": 10, "raman_active": false, "kinetic_energy": "H 84%", "motion": "turns OH groups"}, {"frequency_cm-1": 673, "symmetry": "Au", "relative_intensity": 11, "raman_active": false, "kinetic_energy": "H 87%", "motion": "turns OH groups"}, {"frequency_cm-1": 674, "symmetry": "Ag", "relative_intensity": null, "raman_active": true, "kinetic_energy": "O 72%, Si 16%"}, {"frequency_cm-1": 677, "symmetry": "Ag", "relative_intensity": null, "raman_active": true, "kinetic_energy": "H 78%, O 17%", "motion": "turns OH groups"}, {"frequency_cm-1": 681, "symmetry": "Ag", "relative_intensity": null, "raman_active": true, "kinetic_energy": "H 83%", "motion": "turns OH groups"}, {"frequency_cm-1": 687, "symmetry": "Au", "relative_intensity": 3, "raman_active": false, "kinetic_energy": "O 54%, Si 26%, Mg 19%"}, {"frequency_cm-1": 788, "symmetry": "Au", "relative_intensity": 0, "raman_active": false, "kinetic_energy": "Si 85%", "motion": "stretches Si–O"}, {"frequency_cm-1": 792, "symmetry": "Ag", "relative_intensity": null, "raman_active": true, "kinetic_energy": "Si 85%", "motion": "stretches Si–O"}, {"frequency_cm-1": 795, "symmetry": "Au", "relative_intensity": 0, "raman_active": false, "kinetic_energy": "Si 85%", "motion": "stretches Si–O"}, {"frequency_cm-1": 799, "symmetry": "Ag", "relative_intensity": null, "raman_active": true, "kinetic_energy": "Si 85%", "motion": "stretches Si–O"}, {"frequency_cm-1": 912, "symmetry": "Ag", "relative_intensity": null, "raman_active": true, "kinetic_energy": "O 75%, Si 25%", "motion": "stretches Si–O"}, {"frequency_cm-1": 913, "symmetry": "Au", "relative_intensity": 0, "raman_active": false, "kinetic_energy": "O 74%, Si 25%", "motion": "stretches Si–O"}, {"frequency_cm-1": 945, "symmetry": "Au", "relative_intensity": 80, "raman_active": false, "kinetic_energy": "O 65%, Si 35%", "motion": "stretches Si–O"}, {"frequency_cm-1": 1022, "symmetry": "Ag", "relative_intensity": null, "raman_active": true, "kinetic_energy": "O 74%, Si 26%", "motion": "stretches Si–O"}, {"frequency_cm-1": 1022, "symmetry": "Au", "relative_intensity": 100, "raman_active": false, "kinetic_energy": "O 74%, Si 26%", "motion": "stretches Si–O"}, {"frequency_cm-1": 1026, "symmetry": "Au", "relative_intensity": 100, "raman_active": false, "kinetic_energy": "O 74%, Si 26%", "motion": "stretches Si–O"}, {"frequency_cm-1": 1029, "symmetry": "Ag", "relative_intensity": null, "raman_active": true, "kinetic_energy": "O 75%, Si 25%", "motion": "stretches Si–O"}, {"frequency_cm-1": 1055, "symmetry": "Ag", "relative_intensity": null, "raman_active": true, "kinetic_energy": "O 60%, Si 40%", "motion": "stretches Si–O"}, {"frequency_cm-1": 1094, "symmetry": "Ag", "relative_intensity": null, "raman_active": true, "kinetic_energy": "O 91%", "motion": "stretches Si–O"}, {"frequency_cm-1": 1095, "symmetry": "Au", "relative_intensity": 0, "raman_active": false, "kinetic_energy": "O 91%", "motion": "stretches Si–O"}, {"frequency_cm-1": 3822, "symmetry": "Au", "relative_intensity": 5, "raman_active": false, "kinetic_energy": "H 94%", "motion": "stretches O–H"}, {"frequency_cm-1": 3822, "symmetry": "Ag", "relative_intensity": null, "raman_active": true, "kinetic_energy": "H 94%", "motion": "stretches O–H"}]}, "ground_state": {"method": "r²SCAN+rVV10", "program": "dft", "energy_above_hull_meV_per_atom": 0, "magnetic_order": "none"}, "notes_on_the_results": {"notes": ["The second strongest line, at 1022 cm⁻¹, is 100% as strong as the strongest, so a small error could make them change places.", "The Born charges, as means over directions and each element's atoms, are 1.97 for Mg, 0.38 for H, 3.25 for Si and −1.64 for O. A line's dipole needn't follow from the mean Born charges, since their principal values run from −2.79 to −1.06 for O."]}, "run_times": {"this_property": ["r²SCAN+rVV10 finite-difference Γ-point phonons with their ground state (21 atoms, 60 k-points): 5.3 min on 16 vCPUs (Intel Xeon).", "r²SCAN DFPT permittivity and Born charges with their ground state (21 atoms, 60 k-points, further k-points of its own for the field's response): 15 s on 16 vCPUs (AMD EPYC).", "Together these used 88 vCPU-minutes."]}}